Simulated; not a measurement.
{"formula": "Al", "space_group": "Fm-3m", "property": "the elastic constants, and the bulk, shear and Young's moduli", "method": {"name": "small strains, starting from the crystal as relaxed in PBE+D3", "program": "our DFT code", "run_in": "PBE+D3", "as_run": ["Our DFT code strained the relaxed crystal, in PBE+D3."], "in_general": "The cell is strained slightly along each independent direction, its atoms are relaxed, and the elastic constants are read from the stresses, in the ground state's own method and magnetic order. The moduli are Hill's means for a dense polycrystal at 0 K. They say how a perfect crystal gives at first, and nothing of when it yields or breaks. Our DFT code, VASP or ABINIT gives the forces and stresses, and our own scripts fit the constants to them. Outside our DFT code they also relax the atoms, and they correct VASP's stress for its cutoff."}, "notes": ["Our DFT code strained the relaxed crystal, in PBE+D3."], "values": {"bulk_modulus_in_GPa": 88, "shear_modulus_in_GPa": 38, "Young's_modulus_in_GPa": 100}, "structure": {"cell": {"a": 3.981}, "sites": [["Al", "4a", 0, 0, 0]], "relaxed_in": "PBE+D3", "starting_structure": "a measured one from the Crystallography Open Database"}, "notes_on_the_results": {"notes": ["Elastic constants in GPa (atoms relaxed under strains of about 2%): C₁₁ = 132, C₁₂ = 66.6, C₄₄ = 42.4.", "A polycrystal, by Hill's mean: bulk modulus 88.3 GPa, shear modulus 38.1 GPa, Young's modulus 99.9 GPa, Poisson's ratio 0.31."]}, "run_times": {"this_calculation": ["Our DFT code, PBE+D3 relaxation in a fixed cell for the elastic constants, 2 runs (1 atom, 29×29×29 k-mesh, 1 step): 12 to 13 s each on 4 vCPUs (AMD EPYC)."]}}